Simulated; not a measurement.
{"formula": "Co2MnGe", "space_group": "Fm-3m", "property": "surface energy and work function", "of": {"face": "(1 1 0)", "termination": "Co2MnGe, with Co2MnGe at 2.01 Å beneath it as cut"}, "method": {"name": "r²SCAN on a slab", "program": "dft", "known_error": "In our r²SCAN tests on four faces of Fe and Ni, work functions were 0.25 to 1.0 eV too low, and Fe's mean surface energy matched measurement; other magnets' are untested."}, "notes": ["The slab was started in the crystal's magnetic order, and no other was tried at the face.", "The surface stress is rough: in our test on one face of a metal, it went from 0.8 to 1.9 N/m with the mesh and the thickness.", "The moments are sizes, for each element's outermost atoms, however deep those lie. Each is within a sphere whose radius is about 0.4 of its atom's shortest bond, so a change in that bond at the face changes the value by that alone.", "The cut breaks 17.5 Co–Co (2.84 Å), 17.5 Co–Ge (2.46 Å), 17.5 Co–Mn (2.46 Å) and 17.5 Mn–Ge (2.84 Å) bonds per nm², for the two new faces together.", "The slab is bare and stoichiometric. A learned potential (PET-OMat) chose its cut and starting positions, from which r²SCAN relaxed it. A reconstruction may have been missed, and no other thickness was tried.", "The remaining notes are on the crystal's structure and ground state.", "r²SCAN can give a metal moments that are too large, or that the real one lacks, and can choose the wrong order."], "values": {"surface_energy_J_per_m2": 2.06, "work_function_eV": 4.63, "tensile_surface_stress_averaged_over_directions_N_per_m": 1.6, "outer_atoms_move_out_from_slab_middle_A": {"Co": 0.01, "Mn": 0.03, "Ge": -0.01}, "moment_within_spheres_of_topmost_atoms_μB": {"Co": 1.42, "Mn": 3.63}, "their_moment_within_spheres_in_the_crystal_μB": {"Co": 1.04, "Mn": 3.17}}, "structure": {"cell": {"a": 5.685}, "sites": [["Co", "8c", 0.25, 0.25, 0.25], ["Mn", "4a", 0, 0, 0], ["Ge", "4b", 0.5, 0.5, 0.5]], "relaxed_in": "r²SCAN", "starting_structure": "a calculated one from the Materials Project", "slab": {"atoms": 24, "thickness_A": 12.1, "surface_cell": {"a": 4.02, "b": 5.69, "gamma": 90.0}}}, "ground_state": {"method": "r²SCAN", "program": "dft", "energy_above_hull_meV_per_atom": 0, "magnetic_order": "ferromagnetic"}, "run_times": {"this_property": ["The learned potential PET-OMat, screening and relaxations of candidate slabs, 3 runs (at most 96 atoms): from 19 s (1 face) to 69 s (7 faces) on 16 vCPUs, summing to 1.9 min.", "r²SCAN relaxation in a fixed cell, 5 runs (spin-polarised, cell with vacuum): from 4.7 min (16 atoms, 81 k-points, 6 steps) to 21 min (32 atoms, 54 k-points, 6 steps) on 16 vCPUs (AMD EPYC), summing to 67 min.", "r²SCAN single point, 6 runs (spin-polarised): from 50 s (16 atoms, 196 k-points, cell with vacuum) to 19 min (32 atoms, 112 k-points, cell with vacuum) on 16 vCPUs, summing to 34 min.", "r²SCAN single point, 3 runs (4 atoms, spin-polarised): from 72 s (4,508 k-points) to 3.1 min (4,620 k-points) on 4 vCPUs, summing to 6.9 min.", "r²SCAN relaxation in a fixed cell, with its SCF unconverged (16 atoms, 81 k-points, spin-polarised, cell with vacuum, 1 step): 2.0 min on 16 vCPUs (AMD EPYC).", "Together these used 28 vCPU-hours.", "These runs were for 5 cuts of its faces together."]}}